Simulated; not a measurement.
{"material": "amorphous Mg₀.₆Si₀.₄O₁.₀₂N₀.₂₅ on 4H-SiC", "family": "amorphous insulators on GaN and silicon carbide", "design": {"channel": "4H-SiC", "host": "Mg", "guest": "Si", "share": 0.4, "nitrogen": 0.2}, "what": "one cell of amorphous Mg₀.₆Si₀.₄O₁.₀₂N₀.₂₅", "formula": "Mg33N14O56Si22", "method": "Quenched from the melt with the learned potential PET-MAD, which also gave the vibrations, and relaxed with its cell in r²SCAN (our DFT code). The gap with vibrations is from one snapshot, so its difference from the gap at rest is noisy. A gap is at Γ. It passes over one filled level for every 20 anions, and up to as many empty ones that are spread over fewer than ten atoms. The optical permittivity is from r²SCAN in VASP.", "check_against_measurements": {"summary": "Barriers for holes were compared with 18 photoemission values from three groups, mostly of simple oxides on GaN. A change of insulator within one group's values was 0.63 eV off, against 1.03 eV for predicting no change, but among the metal oxides alone it was hardly better than predicting no change. Barriers for electrons failed the same check (1.6 eV off, no better than no change), and oxynitrides, the interface's own dipole and the other properties are unchecked.", "properties": {"barrier for holes": {"bar": "missed, with an error in a change of 0.63 eV, where 0.5 was allowed and predicting no change gives 1.03", "least_change_taken_as_resolved": "0.65 eV"}}, "failed": {"barrier for electrons": "an error in a change of 1.63 eV, against a bar of 0.50 and 1.60 for predicting no change"}}, "known_limit": "Against 12 measured cases on GaN and SiC, ten of this method's conduction edges were within about 0.8 eV, as often high as low. MgO's was about 3 eV too low, and that of an oxide of Al and Ti 1.5 eV too high. So a change in the barrier for electrons between insulators was no better than predicting none.", "caveats": ["By our own rule, a cell is partly crystallised if its cations' strongest Bragg peak is over half a perfect crystal's. Glassy ones have 0.15 to 0.4 of it, and some lie between.", "The hybrid's gaps of these glasses can miss those of real films by about 2 eV either way. Silica's is 9.9 eV against a measured 8.9 (Afanas'ev and Stesmans, 2000), and MgO's barriers on GaN are 2.3 eV for holes and 0.1 for electrons, against a measured 1.2 and 2.8 (Supardan and colleagues, 2019)."], "quench_ps": 13.8, "partly_crystallised": false, "density_g_cm3": 2.713, "optical_permittivity_zz": 2.791, "gap_ev": {"r2scan": 3.275, "hse06": 4.192, "dielectric_dependent_pbe0": 5.873, "dielectric_dependent_pbe0_with_vibrations": 5.617}, "cations": {"Mg": {"anions_around": 4.576, "median_bond_angstrom": 2.04}, "Si": {"anions_around": 4.0, "median_bond_angstrom": 1.657}}, "largest_force_left_ev_angstrom": 0.015, "structure_from_learned_potential": {"lattice_angstrom": [[11.575, 0.0, 0.0], [0.0, 11.575, 0.0], [0.0, 0.0, 11.575]], "sites_fractional": [["Mg", 0.5581, 0.3374, 0.0973], ["N", 0.4769, 0.2403, 0.6573], ["O", 0.1478, 0.0379, 0.8443], ["O", 0.858, 0.1225, 0.4552], ["Si", 0.8119, 0.1926, 0.7805], ["Mg", 0.0474, 0.7399, 0.6914], ["O", 0.7035, 0.797, 0.2482], ["Si", 0.4673, 0.1624, 0.5346], ["Mg", 0.6101, 0.0618, 0.6998], ["Mg", 0.7527, 0.9118, 0.903], ["Si", 0.701, 0.8054, 0.6158], ["O", 0.8999, 0.4759, 0.9797], ["O", 0.3136, 0.6957, 0.4046], ["O", 0.2323, 0.2678, 0.2607], ["Si", 0.2532, 0.8058, 0.3443], ["Mg", 0.4177, 0.1855, 0.2967], ["Mg", 0.7396, 0.6324, 0.2904], ["O", 0.1844, 0.5281, 0.5858], ["Mg", 0.5956, 0.0333, 0.1266], ["Si", 0.27, 0.5653, 0.6911], ["N", 0.8244, 0.2522, 0.9146], ["Si", 0.9921, 0.5682, 0.2662], ["O", 0.0504, 0.3742, 0.8052], ["O", 0.5266, 0.8173, 0.3998], ["O", 0.9776, 0.1037, 0.185], ["Si", 0.8225, 0.4942, 0.0969], ["O", 0.7083, 0.4156, 0.0735], ["Si", 0.9857, 0.7708, 0.4077], ["O", 0.0747, 0.6195, 0.1597], ["O", 0.0665, 0.5127, 0.3713], ["Si", 0.8296, 0.676, 0.8214], ["O", 0.6423, 0.5171, 0.3608], ["O", 0.7355, 0.7984, 0.4767], ["Mg", 0.31, 0.2836, 0.7093], ["O", 0.8298, 0.7684, 0.9247], ["O", 0.9755, 0.3685, 0.5826], ["O", 0.7627, 0.3292, 0.4174], ["O", 0.1833, 0.6449, 0.777], ["O", 0.6007, 0.844, 0.8501], ["Mg", 0.7381, 0.4193, 0.9016], ["Si", 0.4919, 0.9183, 0.8949], ["O", 0.3736, 0.6552, 0.6531], ["N", 0.3029, 0.1876, 0.8636], ["Si", 0.9181, 0.0116, 0.093], ["Mg", 0.8502, 0.2629, 0.5445], ["Mg", 0.8058, 0.9706, 0.4961], ["Si", 0.0544, 0.932, 0.8768], ["Mg", 0.5077, 0.3969, 0.3993], ["Mg", 0.1363, 0.1694, 0.1611], ["Si", 0.7135, 0.4516, 0.4637], ["O", 0.9382, 0.9024, 0.4215], ["O", 0.3188, 0.4074, 0.406], ["Si", 0.3227, 0.3844, 0.2587], ["Si", 0.5955, 0.3289, 0.6679], ["O", 0.9087, 0.466, 0.2088], ["O", 0.7941, 0.737, 0.6932], ["Mg", 0.2074, 0.2657, 0.4379], ["O", 0.1149, 0.7957, 0.3506], ["N", 0.9128, 0.6831, 0.3125], ["Mg", 0.7056, 0.1679, 0.3889], ["Mg", 0.4695, 0.204, 0.9104], ["O", 0.4906, 0.0413, 0.8237], ["N", 0.2826, 0.5041, 0.1912], ["O", 0.2688, 0.6548, 0.0309], ["O", 0.5479, 0.2153, 0.4291], ["Mg", 0.254, 0.744, 0.8946], ["Mg", 0.4695, 0.9738, 0.4021], ["O", 0.4902, 0.9334, 0.0322], ["Mg", 0.2257, 0.5498, 0.4205], ["Mg", 0.4485, 0.7125, 0.5114], ["N", 0.7736, 0.03, 0.0647], ["O", 0.1216, 0.232, 0.9998], ["O", 0.008, 0.7079, 0.5321], ["O", 0.9456, 0.1843, 0.7133], ["Si", 0.4512, 0.4616, 0.8523], ["O", 0.1425, 0.4711, 0.9978], ["Si", 0.7334, 0.148, 0.9784], ["O", 0.0161, 0.9035, 0.7451], ["Mg", 0.8477, 0.7671, 0.1466], ["Mg", 0.4894, 0.7194, 0.7722], ["N", 0.4307, 0.3899, 0.9776], ["Si", 0.2057, 0.1232, 0.9523], ["Si", 0.6579, 0.8511, 0.3653], ["O", 0.775, 0.6211, 0.1228], ["O", 0.5765, 0.3988, 0.7961], ["Mg", 0.2553, 0.3548, 0.9376], ["O", 0.809, 0.5331, 0.5266], ["Mg", 0.0814, 0.0627, 0.6803], ["Mg", 0.9867, 0.5331, 0.5265], ["O", 0.2301, 0.0055, 0.623], ["Mg", 0.1355, 0.8689, 0.1145], ["N", 0.7211, 0.2434, 0.6776], ["Mg", 0.0594, 0.5366, 0.8656], ["O", 0.5869, 0.7233, 0.6282], ["O", 0.4692, 0.0381, 0.2443], ["O", 0.2965, 0.9224, 0.4207], ["O", 0.958, 0.6358, 0.787], ["Mg", 0.9787, 0.0531, 0.3563], ["O", 0.118, 0.8305, 0.9453], ["O", 0.5072, 0.0303, 0.5626], ["Mg", 0.3615, 0.963, 0.1381], ["O", 0.7154, 0.9412, 0.6394], ["O", 0.7445, 0.0729, 0.8334], ["O", 0.4741, 0.5977, 0.8874], ["N", 0.6014, 0.1812, 0.0216], ["Si", 0.1879, 0.5602, 0.0986], ["O", 0.7401, 0.5675, 0.8167], ["O", 0.1246, 0.0927, 0.4329], ["N", 0.2206, 0.0389, 0.071], ["Mg", 0.4071, 0.5523, 0.0553], ["O", 0.6748, 0.9913, 0.3735], ["O", 0.277, 0.8368, 0.2109], ["Mg", 0.3242, 0.0233, 0.7667], ["O", 0.1546, 0.2401, 0.6394], ["Si", 0.0394, 0.3051, 0.6868], ["O", 0.962, 0.8877, 0.1426], ["N", 0.3282, 0.4494, 0.7671], ["Mg", 0.9849, 0.3275, 0.9598], ["O", 0.9633, 0.0057, 0.9547], ["Si", 0.2435, 0.0389, 0.4871], ["Mg", 0.6931, 0.5707, 0.6535], ["N", 0.4594, 0.3412, 0.2385], ["O", 0.3753, 0.854, 0.8398], ["N", 0.339, 0.1478, 0.4635], ["N", 0.6048, 0.4345, 0.5659]]}, "structure_after_r2scan": {"lattice_angstrom": [[11.56, -0.165, -0.016], [-0.165, 11.728, 0.04], [-0.016, 0.04, 11.344]], "sites_fractional": [["Mg", 0.558, 0.3364, 0.0989], ["N", 0.4841, 0.2358, 0.663], ["O", 0.1454, 0.0389, 0.8454], ["O", 0.8541, 0.1233, 0.4507], ["Si", 0.8158, 0.1971, 0.7807], ["Mg", 0.051, 0.7417, 0.6928], ["O", 0.6991, 0.7921, 0.2385], ["Si", 0.4708, 0.1595, 0.5378], ["Mg", 0.6078, 0.0485, 0.7047], ["Mg", 0.7575, 0.9182, 0.8956], ["Si", 0.7007, 0.8028, 0.6137], ["O", 0.9025, 0.4756, 0.9766], ["O", 0.3036, 0.7013, 0.4082], ["O", 0.2285, 0.2688, 0.2674], ["Si", 0.2512, 0.8103, 0.343], ["Mg", 0.4161, 0.1859, 0.2989], ["Mg", 0.7451, 0.6347, 0.2875], ["O", 0.1807, 0.5273, 0.5862], ["Mg", 0.5947, 0.0324, 0.1287], ["Si", 0.2678, 0.5636, 0.6932], ["N", 0.8296, 0.2503, 0.919], ["Si", 0.9927, 0.5745, 0.2648], ["O", 0.0514, 0.3756, 0.8032], ["O", 0.5227, 0.815, 0.3943], ["O", 0.9762, 0.102, 0.185], ["Si", 0.8235, 0.4926, 0.0953], ["O", 0.7118, 0.4092, 0.0732], ["Si", 0.9852, 0.7753, 0.4061], ["O", 0.079, 0.6223, 0.1564], ["O", 0.0674, 0.5185, 0.3694], ["Si", 0.828, 0.6789, 0.8247], ["O", 0.6471, 0.5188, 0.3581], ["O", 0.7323, 0.7968, 0.4712], ["Mg", 0.3155, 0.2833, 0.7081], ["O", 0.8228, 0.7719, 0.9296], ["O", 0.9828, 0.3662, 0.5744], ["O", 0.7631, 0.3317, 0.4118], ["O", 0.1823, 0.6408, 0.7808], ["O", 0.6005, 0.8513, 0.8454], ["Mg", 0.74, 0.4155, 0.8978], ["Si", 0.4901, 0.9164, 0.8965], ["O", 0.3714, 0.655, 0.6542], ["N", 0.3029, 0.1884, 0.8635], ["Si", 0.914, 0.0106, 0.0928], ["Mg", 0.8523, 0.2654, 0.5384], ["Mg", 0.801, 0.9714, 0.4909], ["Si", 0.0534, 0.9314, 0.8781], ["Mg", 0.5085, 0.3982, 0.4043], ["Mg", 0.1366, 0.1678, 0.1652], ["Si", 0.7175, 0.4517, 0.4612], ["O", 0.9355, 0.9027, 0.4256], ["O", 0.3203, 0.4073, 0.4146], ["Si", 0.322, 0.3834, 0.2647], ["Si", 0.6007, 0.3292, 0.6691], ["O", 0.9084, 0.4705, 0.21], ["O", 0.7944, 0.7389, 0.6937], ["Mg", 0.2077, 0.2651, 0.4483], ["O", 0.1114, 0.8117, 0.3415], ["N", 0.9148, 0.6855, 0.3106], ["Mg", 0.7066, 0.1716, 0.379], ["Mg", 0.4707, 0.2052, 0.9075], ["O", 0.4857, 0.0396, 0.8275], ["N", 0.282, 0.5037, 0.2002], ["O", 0.2744, 0.6467, 0.0295], ["O", 0.5519, 0.2104, 0.4296], ["Mg", 0.2493, 0.7441, 0.9], ["Mg", 0.4766, 0.9727, 0.3999], ["O", 0.4905, 0.9286, 0.0363], ["Mg", 0.2276, 0.548, 0.4162], ["Mg", 0.444, 0.7128, 0.51], ["N", 0.7705, 0.0302, 0.0641], ["O", 0.1216, 0.2309, 0.0003], ["O", 0.0141, 0.7111, 0.5307], ["O", 0.9488, 0.1847, 0.7118], ["Si", 0.4538, 0.4614, 0.8532], ["O", 0.1404, 0.4653, 0.0027], ["Si", 0.7331, 0.1492, 0.9804], ["O", 0.0155, 0.9016, 0.744], ["Mg", 0.8351, 0.7683, 0.1201], ["Mg", 0.488, 0.7185, 0.7744], ["N", 0.4304, 0.3891, 0.9801], ["Si", 0.2048, 0.1249, 0.9542], ["Si", 0.6549, 0.8465, 0.3568], ["O", 0.7744, 0.6164, 0.1164], ["O", 0.5786, 0.3989, 0.798], ["Mg", 0.2551, 0.3551, 0.9362], ["O", 0.8143, 0.5304, 0.5293], ["Mg", 0.0793, 0.0616, 0.6761], ["Mg", 0.9941, 0.5343, 0.5271], ["O", 0.2285, 0.0017, 0.6253], ["Mg", 0.1265, 0.8663, 0.126], ["N", 0.7317, 0.2593, 0.6797], ["Mg", 0.0529, 0.5359, 0.8707], ["O", 0.586, 0.7201, 0.6271], ["O", 0.4664, 0.0427, 0.2439], ["O", 0.2983, 0.9265, 0.4182], ["O", 0.9583, 0.6448, 0.7965], ["Mg", 0.9779, 0.052, 0.3574], ["O", 0.1157, 0.8321, 0.9498], ["O", 0.5071, 0.0279, 0.564], ["Mg", 0.359, 0.9651, 0.1366], ["O", 0.7148, 0.9374, 0.6377], ["O", 0.7415, 0.0775, 0.8279], ["O", 0.4816, 0.5948, 0.8882], ["N", 0.6013, 0.1814, 0.0234], ["Si", 0.1904, 0.5566, 0.1017], ["O", 0.741, 0.5683, 0.8192], ["O", 0.1244, 0.0887, 0.4361], ["N", 0.2181, 0.0408, 0.0749], ["Mg", 0.4104, 0.5487, 0.0602], ["O", 0.6718, 0.9862, 0.3634], ["O", 0.2793, 0.8344, 0.2066], ["Mg", 0.3201, 0.0247, 0.7711], ["O", 0.1575, 0.2416, 0.6369], ["Si", 0.0429, 0.3053, 0.6836], ["O", 0.953, 0.8879, 0.1434], ["N", 0.3296, 0.4487, 0.766], ["Mg", 0.99, 0.3295, 0.965], ["O", 0.9567, 0.0008, 0.9508], ["Si", 0.245, 0.0382, 0.488], ["Mg", 0.6928, 0.5694, 0.6525], ["N", 0.4576, 0.3421, 0.2422], ["O", 0.3741, 0.8487, 0.8424], ["N", 0.3396, 0.1495, 0.4692], ["N", 0.6065, 0.4326, 0.5635]]}, "run_times": ["r²SCAN and HSE06 on the channel's crystal in our DFT code (8 atoms): 8 s on 16 vCPUs (Intel Xeon).", "melt, quench and vibrations of the glass with PET-MAD, 6 runs (125 atoms): 2,626 to 3,524 s each on 4 vCPUs (AMD EPYC).", "r²SCAN relaxation of the glass in our DFT code, 6 runs (125 atoms): 134 to 455 s each on 16 vCPUs (AMD EPYC, Intel Xeon).", "levels of the glass in our DFT code, once with HSE06 and twice with dielectric-dependent PBE0, 6 runs (125 atoms): 234 to 472 s each on 16 vCPUs (AMD EPYC, Intel Xeon).", "melt and quench of the insulator on the channel with PET-MAD, 10 runs (299 atoms): 787 to 2,146 s each on 16 vCPUs (AMD EPYC, Intel Xeon).", "r²SCAN relaxation of the stack in our DFT code, 10 runs (395 atoms): 208 to 486 s each on 16 vCPUs (Intel Xeon)."]}